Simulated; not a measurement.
{"formula": "Mn3Co8Si5", "space_group": "Pm-3m", "property": "shifts of the vibrations at Γ with pressure", "method": {"name": "harmonic modes at Γ, from force constants by displacements in r²SCAN, in cells with 2% less and more volume, with the shape and atoms relaxed, in the same magnetic order", "program": "The DFT code, with our own scripts for the modes and their slopes", "known_error": "In our only test on a metal, Sb, the slope was nearly twice the measured one, while in 14 insulators without moments, half of 62 measured slopes, all under 10 cm⁻¹ per GPa, were met within 0.4."}, "notes": ["A Grüneisen parameter is −d ln ν/d ln V, and a slope is that times the frequency over the bulk modulus, both at zero pressure and 0 K.", "In our tests on 20 non-magnetic metals in r²SCAN, 1.5 times the k-points along each axis changed the highest line's Grüneisen parameter by 3% or less in 18, and by 10 and 14% in the other two.", "In our tests, two codes' Grüneisen parameters differed by up to 0.15 for lines above 170 cm⁻¹, and mostly by up to 0.4 for those from 90 to 150, and none under 90 was compared.", "The k-points can move a metal's low modes far: in our tests a denser mesh raised one by half in one metal, and made a large imaginary one real in another.", "The remaining notes are on the crystal's structure and ground state.", "r²SCAN puts the magnetic metals Cr, Fe and Co too low in energy beside many of their compounds, so one that has been made can seem unstable, most of all where that element is among its competing phases.", "r²SCAN can give a metal moments that are too large, or that the real one lacks, and can choose the wrong order."], "caution": "Some of these results are doubtful; see the notes after them.", "values": {"highest_mode_slope_cm-1_per_GPa": 2.8, "highest_mode_gruneisen_parameter": 1.65, "least_gruneisen_parameter_of_modes_from_50_cm-1": 1.09, "modes": [{"frequency_cm-1": 186, "symmetry": "T2u", "allowed_in": "neither Raman nor infrared", "gruneisen_parameter": 1.09, "slope_cm-1_per_GPa": 0.8, "kinetic_energy_and_motion": "Co 55%, Mn 39%"}, {"frequency_cm-1": 190, "symmetry": "T1u", "allowed_in": "infrared", "gruneisen_parameter": 1.13, "slope_cm-1_per_GPa": 0.9, "kinetic_energy_and_motion": "Co 58%, Mn 30%"}, {"frequency_cm-1": 195, "symmetry": "T2g", "allowed_in": "Raman", "gruneisen_parameter": 2.18, "slope_cm-1_per_GPa": 1.8, "kinetic_energy_and_motion": "Co 100%"}, {"frequency_cm-1": 206, "symmetry": "A2u", "allowed_in": "neither Raman nor infrared", "gruneisen_parameter": 2.05, "slope_cm-1_per_GPa": 1.8, "kinetic_energy_and_motion": "Co 100%"}, {"frequency_cm-1": 225, "symmetry": "T1g", "allowed_in": "neither Raman nor infrared", "gruneisen_parameter": 1.77, "slope_cm-1_per_GPa": 1.7, "kinetic_energy_and_motion": "Co 100%"}, {"frequency_cm-1": 235, "symmetry": "Eu", "allowed_in": "neither Raman nor infrared", "gruneisen_parameter": 1.61, "slope_cm-1_per_GPa": 1.6, "kinetic_energy_and_motion": "Co 100%"}, {"frequency_cm-1": 245, "symmetry": "T1u", "allowed_in": "infrared", "gruneisen_parameter": 1.76, "slope_cm-1_per_GPa": 1.8, "kinetic_energy_and_motion": "Mn 47%, Si 47%"}, {"frequency_cm-1": 273, "symmetry": "Eg", "allowed_in": "Raman", "gruneisen_parameter": 1.81, "slope_cm-1_per_GPa": 2.1, "kinetic_energy_and_motion": "Co 100%"}, {"frequency_cm-1": 274, "symmetry": "A1g", "allowed_in": "Raman", "gruneisen_parameter": 1.82, "slope_cm-1_per_GPa": 2.1, "kinetic_energy_and_motion": "Co 100%"}, {"frequency_cm-1": 275, "symmetry": "T2g", "allowed_in": "Raman", "gruneisen_parameter": 1.83, "slope_cm-1_per_GPa": 2.1, "kinetic_energy_and_motion": "Co 100%"}, {"frequency_cm-1": 279, "symmetry": "T2u", "allowed_in": "neither Raman nor infrared", "gruneisen_parameter": 1.58, "slope_cm-1_per_GPa": 1.9, "kinetic_energy_and_motion": "Si 48%, Mn 42%"}, {"frequency_cm-1": 282, "symmetry": "T1u", "allowed_in": "infrared", "gruneisen_parameter": 1.76, "slope_cm-1_per_GPa": 2.1, "kinetic_energy_and_motion": "Si 50%, Mn 42%"}, {"frequency_cm-1": 310, "symmetry": "T1u", "allowed_in": "infrared", "gruneisen_parameter": 1.97, "slope_cm-1_per_GPa": 2.6, "kinetic_energy_and_motion": "Si 70%, Mn 24%; stretches Co–Si"}, {"frequency_cm-1": 319, "symmetry": "T1u", "allowed_in": "infrared", "gruneisen_parameter": 2.23, "slope_cm-1_per_GPa": 3.0, "kinetic_energy_and_motion": "Si 60%, Co 28%; stretches Co–Si"}, {"frequency_cm-1": 361, "symmetry": "T1u", "allowed_in": "infrared", "gruneisen_parameter": 2.12, "slope_cm-1_per_GPa": 3.2, "kinetic_energy_and_motion": "Si 55%, Co 31%; stretches Co–Si"}, {"frequency_cm-1": 371, "symmetry": "T2u", "allowed_in": "neither Raman nor infrared", "gruneisen_parameter": 2.11, "slope_cm-1_per_GPa": 3.3, "kinetic_energy_and_motion": "Si 47%, Co 35%, Mn 19%; stretches Co–Si"}, {"frequency_cm-1": 406, "symmetry": "T1u", "allowed_in": "infrared", "gruneisen_parameter": 1.65, "slope_cm-1_per_GPa": 2.8, "kinetic_energy_and_motion": "Si 88%; stretches Co–Si"}], "bulk_modulus_GPa": 237}, "structure": {"cell": {"a": 5.571}, "sites": [["Mn", "3c", 0, 0.5, 0.5], ["Co", "8g", 0.2446, 0.2446, 0.2446], ["Si", "1a", 0, 0, 0], ["Si", "1b", 0.5, 0.5, 0.5], ["Si", "3d", 0.5, 0, 0]], "relaxed_in": "r²SCAN", "starting_structure": "a calculated one, made by putting other elements into a structure from the Materials Project or the Crystallography Open Database and relaxing it with the learned potential PET-OMat"}, "ground_state": {"method": "r²SCAN", "program": "dft", "energy_above_hull_meV_per_atom": 5, "magnetic_order": "ferromagnetic"}, "notes_on_the_results": {"notes": ["If it's really a metal, free electrons largely hide the infrared lines.", "A separate calculation of its harmonic spectrum, by frozen waves, found no imaginary mode at its own wavevectors."]}, "run_times": {"this_property": ["r²SCAN relaxation in a fixed cell, 3 runs (16 atoms, 500 k-points, spin-polarised, 3 steps): 15 to 18 s each on 16 vCPUs (AMD EPYC), summing to 50 s.", "r²SCAN finite-difference Γ-point phonons with their ground state, 3 runs (16 atoms, 500 k-points, spin-polarised): 4.3 to 13 min each on 16 vCPUs, summing to 28 min.", "Together these used 7.6 vCPU-hours."]}}